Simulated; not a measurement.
{"formula": "Sr3MgV2O9", "space_group": "P-3m1", "property": "refractive index and optical absorption", "method": {"name": "r²SCAN by independent particles, moved to HSE06's gap, without excitons, local fields, phonons or spin–orbit coupling", "program": "dft", "known_error": "In our tests on 54 crystals with direct gaps over 1.2 eV, it missed the refractive index measured below the gap by 3% on average, while Abbe numbers were about a quarter too high, and absorption near the edge was often only half the measured."}, "notes": ["The onsets share the error of HSE06's gap. In our tests on 25 oxides of early transition metals to which it gave 2 to 4 eV, HSE06 missed the measured gap, mostly an edge of absorption, by 0.4 eV on average, and was usually too wide.", "The remaining notes are on the crystal's structure and ground state.", "The gap in r²SCAN is typically 20 to 30% too narrow, by our tests."], "values": {"refractive_index_at_long_wavelengths": 2.34, "electronic_permittivity": 5.46, "refractive_index_at_589_nm": 2.51, "refractive_index_at_589_nm_by_polarisation": {"across c": 2.55, "along c": 2.44}, "birefringence_at_long_wavelengths": 0.077, "birefringence_at_589_nm": 0.118, "abbe_number": null, "onset_of_direct_absorption_at_1_per_μm_eV": 2.87, "onset_above_band_gap_eV": 0.29, "onset_of_direct_absorption_at_10_per_μm_eV": 2.94, "direct_absorption_at_589_nm_per_μm": 0, "efficiency_of_an_ideal_solar_cell_0.5_μm_thick_by_direct_absorption_percent": 5.6}, "structure": {"cell": {"a": 5.466, "c": 6.717}, "sites": [["Sr", "1a", 0, 0, 0], ["Sr", "2d", "1/3", "2/3", 0.3184], ["Mg", "1b", 0, 0, 0.5], ["V", "2d", "1/3", "2/3", 0.8179], ["O", "3e", 0.5, 0, 0], ["O", "6i", 0.1737, 0.8263, 0.6775]], "relaxed_in": "r²SCAN", "starting_structure": "a calculated one from the Alexandria database"}, "ground_state": {"method": "r²SCAN", "program": "dft", "energy_above_hull_meV_per_atom": 92, "magnetic_order": "none"}, "notes_on_the_results": {"notes": ["Every transition is moved up by 1.05 eV, which makes the least direct gap 2.72 eV, as in HSE06. The band gap in HSE06 is 2.58 eV, and without phonons nothing is absorbed between the two.", "The transition across r²SCAN's least direct gap, at Γ, is forbidden or nearly so: its Kane energy 2|p|²/m is under 0.01 eV. The first transition at that point whose mean Kane energy is 1 eV or more lies 1.20 eV higher.", "Some polarisation reaches 1 per μm at 2.86 eV, and at 3.08 eV all of them do, a spread of 0.22 eV. By axis, it is first reached at 2.86 eV across c and 3.08 eV along c.", "Up to 10 eV, the mean ε₂, smoothed by 0.1 eV, has peaks of 2.0 at 3.0 eV, 8.1 at 4.2 eV and 6.5 at 6.3 eV.", "The mean index rises by 0.1941 from 656 to 486 nm, for an Abbe number of 7.8, which doesn't count, since the crystal absorbs at or near those wavelengths.", "Sunlight (AM1.5G) offers 5.3 mA/cm² above the band gap of 2.58 eV, of which a film 500 nm thick on a mirror, with no reflection at its front, absorbs 2.7 by direct transitions. With only the radiative loss of a perfect absorber with that gap, a film's efficiency would be 5.6%."]}, "run_times": {"this_property": ["HSE06 single point (15 atoms, 72 k-points): 15 s on 16 vCPUs (AMD EPYC).", "r²SCAN single point with independent-particle optics (15 atoms, 5×5×5 k-mesh, 126 bands, k·p interpolation between the k-points): 57 s on 4 vCPUs (AMD EPYC).", "r²SCAN single point with independent-particle optics (15 atoms, 5×5×5 k-mesh, 1 k-point for the optics, 46 empty bands): 13 s on 4 vCPUs (AMD EPYC).", "Together these used 8.7 vCPU-minutes."]}}